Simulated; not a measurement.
{"material": "HfSi₂ on N-terminated diamond(110)", "family": "contacts to diamond", "design": {"semiconductor": "diamond", "face": "(110)", "contact": "HfSi2", "termination": "N"}, "name": "HfSi₂ on N-terminated diamond(110)", "semiconductor": "diamond", "semiconductor_face": "(110)", "contact": "HfSi2", "contact_structure": "C49", "contact_space_group": "Cmcm", "spin": "none, so any magnetic order is left out", "terminating_element": "N", "segregated_element": null, "method": "Periodic cells of alternating semiconductor and contact, each with two interfaces and its own orientation of the contact, which takes the strain. The learned potential PET-MAD chose each cell's endings and arrangement. Our DFT code then relaxed all but the semiconductor's middle in r²SCAN (PAW, 480 eV). A barrier joins r²SCAN's Fermi level to the bulk's HSE06 band edges through the electrostatic potential in that middle, with spin–orbit coupling in the valence edge. It and the interface energy are means of the cell's two interfaces. The interface energy is against the bulk semiconductor and the strained contact, whose strain energy is the learned potential's, at the chemical potentials given, which are in the middle of any range that is left free, and against the pure element for any added atoms. That with no reservoir has each cell at the potentials that favour it least, of those that the two crystals allow. A relaxation has settled once its forces are under 0.12 eV/Å and the next step promises under 0.03 eV, or once they are under 0.35 eV/Å and two steps have gained under 0.03 eV.", "check_against_measurements": {"summary": "This method failed its comparison with measurements on such contacts. Against published hole barriers of 38 contacts on bare or terminated diamond, it was 0.62 eV off (root mean square), and 0.31 eV too high on average. The difference between two contacts or terminations was 0.66 eV off, which ties with the 0.67 eV of predicting none. Compounds and interface energies are unchecked. That comparison came before terminated faces were made to keep their order, and a rerun of most of those cases was no better. The calculated gap is 5.30 eV, against a measured 5.47 (as quoted by Baumann and Nemanich, Journal of Applied Physics 83, 2072, 1998). So these values are this method's, and aren't known to be a real contact's.", "properties": {}}, "notes": ["every interface is clean and at 0 K; the search lets the outer 3 to 4 Å of each crystal mix, which for a reactive metal can take up most or all of the contact, as that may be only 11 Å thick", "the search is short and can miss the lowest arrangement, and the barriers have no image lowering or band bending", "the k-mesh is shifted to leave out the zone's centre, so states at a band's very edge aren't sampled; a negative barrier means that the Fermi level lies in the band, and its size is rough", "VASP supplied the band edges' small steps from the k-mesh to the true extrema, and the spin–orbit shift", "each face has one terminating atom for each of its outer atoms, and the search favoured arrangements that keep that layer on it under the contact"], "electron_barrier_eV": 2.79, "hole_barrier_eV": 2.51, "hse06_band_gap_eV": 5.3, "interface_energy_J_per_m2": 4.43, "interface_energy_with_no_reservoir_J_per_m2": 4.94, "values_are": "means over the cells", "cells_without_a_result": 0, "barrier_standard_error_eV": 0.09, "barrier_standard_error_is": "from the difference between a cell's two interfaces", "chemical_potentials_against_the_elements_eV": {"C": 0.0, "Hf": -0.84, "Si": -0.42}, "cells": [{"contact_face": "(010)", "contact_strains_percent": [3.3, -2.2], "area_angstrom2": 53.8, "formula": "C180Hf16N24Si24", "electron_barrier_eV": 2.72, "hole_barrier_eV": 2.58, "interface_energy_J_per_m2": 4.33, "rough_electron_barriers_at_the_semiconductors_upper_and_lower_faces_from_the_field_in_its_middle_eV": [2.86, 2.58], "k_mesh": [4, 4, 1], "largest_force_eV_per_angstrom": 0.243, "relaxation_settled": true, "thickest_mixed_layer_angstrom": 0.0, "contact_atoms": 40, "contact_atoms_over_3.6_angstrom_from_the_semiconductors": 32, "structure_from_the_learned_potential": {"lattice_angstrom": [[0.0, 7.121, 0.0], [-7.553, 0.0, 0.0], [-2.416, 0.599, 34.727]], "species": ["Si", "Si", "Si", "Si", "Si", "Si", "Si", "Si", "Hf", "Hf", "Hf", "Hf", "N", "N", "N", "N", "N", "N", "N", "N", "N", "N", "N", "N", "C", "C", "C", "C", "C", "C", "C", "C", "C", "C", "C", "C", "C", "C", "C", "C", "C", "C", "C", "C", "C", "C", "C", "C", "C", "C", "C", "C", "C", "C", "C", "C", "C", "C", "C", "C", "C", "C", "C", "C", "C", "C", "C", "C", "C", "C", "C", "C", "C", "C", "C", "C", "C", "C", "C", "C", "C", "C", "C", "C", "C", "C", "C", "C", "C", "C", "C", "C", "C", "C", "C", "C", "C", "C", "C", "C", "C", "C", "C", "C", "C", "C", "C", "C", "C", "C", "C", "C", "C", "C", "C", "C", "C", "C", "C", "C", "C", "C", "C", "C", "C", "C", "C", "C", "C", "C", "C", "C", "C", "C", "C", "C", "C", "C", "C", "C", "C", "C", "C", "C", "C", "C", "C", "C", "C", "C", "C", "C", "C", "C", "C", "C", "C", "C", "C", "C", "C", "C", "C", "C", "C", "C", "C", "C", "C", "C", "C", "C", "C", "C", "C", "C", "C", "C", "C", "C", "C", "C", "C", "C", "C", "C", "C", "C", "C", "C", "C", "C", "C", "C", "C", "C", "C", "C", "C", "C", "C", "C", "C", "C", "N", "N", "N", "N", "N", "N", "N", "N", "N", "N", "N", "N", "Hf", "Hf", "Hf", "Hf", "Si", "Si", "Si", "Si", "Si", "Si", "Si", "Si", "Hf", "Hf", "Hf", "Hf", "Si", "Si", "Si", "Si", "Si", "Si", "Si", "Si", "Hf", "Hf", "Hf", "Hf"], "cartesian_positions_angstrom": [[-3.282, 4.82, -14.467], [-5.093, 2.972, -14.471], [-5.218, 6.486, -14.471], [-3.243, 1.247, -14.444], [-7.022, 4.603, -14.441], [-7.038, 1.101, -14.36], [-1.377, 2.94, -14.251], [-1.399, 6.527, -14.222], [-6.841, 6.157, -12.356], [-6.608, 2.804, -12.313], [-3.73, 6.818, -12.246], [-3.467, 3.38, -12.159], [-3.801, 5.184, -11.112], [-5.046, 2.834, -11.022], [-5.48, 7.005, -10.81], [-6.654, 4.692, -10.732], [-3.379, 1.034, -10.696], [-6.48, 0.873, -10.625], [-0.056, 3.667, -10.565], [-2.32, 0.155, -10.559], [-1.314, 4.379, -10.563], [-2.281, 3.392, -10.541], [-1.169, 0.948, -10.528], [-0.107, 0.04, -10.515], [-3.813, 5.499, -9.685], [-4.998, 2.524, -9.62], [-5.149, 6.261, -9.52], [-3.681, 1.741, -9.455], [-6.369, 5.353, -9.442], [-2.505, 6.292, -9.425], [-6.298, 1.752, -9.405], [-1.306, 5.341, -9.39], [-7.521, 2.694, -9.362], [-2.43, 2.649, -9.356], [-0.055, 6.242, -9.341], [-1.194, 1.782, -9.321], [-3.775, 4.452, -8.321], [-5.016, 3.56, -8.306], [-5.051, 0.005, -8.222], [-6.294, 4.439, -8.217], [-3.76, 0.871, -8.199], [-2.506, 3.57, -8.168], [-6.297, 0.889, -8.155], [-2.503, 7.122, -8.147], [-7.546, 3.566, -8.136], [-1.265, 4.465, -8.137], [-1.236, 0.895, -8.104], [-0.01, 7.116, -8.105], [-3.78, 5.335, -6.984], [-5.026, 2.674, -6.97], [-5.03, 6.225, -6.951], [-3.78, 1.781, -6.935], [-6.277, 5.332, -6.93], [-2.522, 6.23, -6.912], [-6.286, 1.786, -6.91], [-2.524, 2.679, -6.903], [0.008, 2.678, -6.885], [-7.544, 6.218, -6.883], [-1.254, 1.79, -6.879], [-1.261, 5.339, -6.886], [-3.773, 4.453, -5.688], [-5.024, 3.566, -5.687], [-5.033, 7.12, -5.676], [-2.521, 7.124, -5.653], [-6.283, 4.452, -5.665], [-3.78, 0.887, -5.666], [-6.286, 0.892, -5.648], [-2.521, 3.564, -5.654], [-7.549, 3.568, -5.644], [-7.548, -0.002, -5.642], [-1.261, 4.452, -5.638], [-1.258, 0.893, -5.639], [-3.774, 5.342, -4.411], [-5.029, 2.674, -4.412], [-5.03, 6.235, -4.409], [-2.518, 6.237, -4.403], [-3.78, 1.778, -4.404], [-6.29, 1.788, -4.393], [-6.29, 5.344, -4.401], [-2.523, 2.672, -4.399], [-7.553, 2.677, -4.394], [-1.26, 5.343, -4.392], [0.002, 6.236, -4.392], [-1.259, 1.78, -4.391], [0.0, 0.0, -3.147], [-1.259, 4.451, -3.147], [0.0, 3.561, -3.147], [-1.259, 0.89, -3.147], [-5.036, 0.0, -3.147], [-6.294, 4.451, -3.147], [-5.036, 3.561, -3.147], [-6.294, 0.89, -3.147], [-2.518, 0.0, -3.147], [-3.777, 4.451, -3.147], [-2.518, 3.561, -3.147], [-3.777, 0.89, -3.147], [-6.294, 1.78, -1.888], [0.0, 6.231, -1.888], [-6.294, 5.341, -1.888], [0.0, 2.67, -1.888], [-3.777, 1.78, -1.888], [-5.036, 6.231, -1.888], [-3.777, 5.341, -1.888], [-5.036, 2.67, -1.888], [-1.259, 1.78, -1.888], [-2.518, 6.231, -1.888], [-1.259, 5.341, -1.888], [-2.518, 2.67, -1.888], [-5.036, 3.561, -0.629], [-6.294, 0.89, -0.629], [-5.036, 0.0, -0.629], [-6.294, 4.451, -0.629], [-2.518, 3.561, -0.629], [-3.777, 0.89, -0.629], [-2.518, 0.0, -0.629], [-3.777, 4.451, -0.629], [0.0, 3.561, -0.629], [-1.259, 0.89, -0.629], [0.0, 0.0, -0.629], [-1.259, 4.451, -0.629], [-3.777, 5.341, 0.629], [-5.036, 2.67, 0.629], [-3.777, 1.78, 0.629], [-5.036, 6.231, 0.629], [-1.259, 5.341, 0.629], [-2.518, 2.67, 0.629], [-1.259, 1.78, 0.629], [-2.518, 6.231, 0.629], [-6.294, 5.341, 0.629], [-7.553, 2.67, 0.629], [-6.294, 1.78, 0.629], [-7.553, 6.231, 0.629], [-2.518, 0.0, 1.888], [-3.777, 4.451, 1.888], [-2.518, 3.561, 1.888], [-3.777, 0.89, 1.888], [0.0, 0.0, 1.888], [-1.259, 4.451, 1.888], [0.0, 3.561, 1.888], [-1.259, 0.89, 1.888], [-5.036, 0.0, 1.888], [-6.294, 4.451, 1.888], [-5.036, 3.561, 1.888], [-6.294, 0.89, 1.888], [-1.259, 1.78, 3.147], [-2.518, 6.231, 3.147], [-1.259, 5.341, 3.147], [-2.518, 2.67, 3.147], [-6.294, 1.78, 3.147], [-7.553, 6.231, 3.147], [-6.294, 5.341, 3.147], [-7.553, 2.67, 3.147], [-3.777, 1.78, 3.147], [-5.036, 6.231, 3.147], [-3.777, 5.341, 3.147], [-5.036, 2.67, 3.147], [-7.555, 3.562, 4.388], [-1.263, 4.457, 4.388], [-7.554, 0.001, 4.387], [-6.288, 0.893, 4.392], [-1.268, 0.891, 4.39], [-6.286, 4.451, 4.391], [-2.52, 3.562, 4.408], [-5.03, -0.003, 4.411], [-2.522, 7.114, 4.408], [-5.027, 3.555, 4.412], [-3.775, 0.89, 4.427], [-3.776, 4.455, 4.426], [-7.55, 6.22, 5.625], [-7.557, 2.662, 5.626], [-1.262, 5.34, 5.636], [-1.262, 1.773, 5.638], [-6.294, 1.783, 5.634], [-6.284, 5.341, 5.636], [-2.519, 2.676, 5.676], [-5.024, 6.239, 5.681], [-5.028, 2.671, 5.681], [-2.526, 6.233, 5.677], [-3.77, 1.79, 5.712], [-3.777, 5.349, 5.715], [0.005, 7.104, 6.862], [0.006, 3.542, 6.866], [-1.248, 4.439, 6.874], [-6.296, 0.882, 6.869], [-1.249, 0.878, 6.878], [-6.3, 4.446, 6.876], [-2.513, 3.582, 6.949], [-5.032, 0.023, 6.953], [-2.508, 0.015, 6.946], [-5.044, 3.58, 6.951], [-3.765, 0.9, 7.023], [-3.78, 4.458, 7.023], [-6.309, 5.311, 8.104], [-1.238, 5.303, 8.102], [-6.303, 1.74, 8.102], [-1.239, 1.745, 8.104], [0.0, 6.215, 8.119], [-7.546, 2.648, 8.119], [-2.46, 2.702, 8.202], [-5.084, 2.698, 8.202], [-5.085, 6.263, 8.203], [-2.456, 6.262, 8.201], [-3.772, 1.92, 8.367], [-3.772, 5.489, 8.361], [-6.38, 4.373, 9.3], [-6.386, 0.814, 9.307], [-1.163, 0.812, 9.305], [-1.159, 4.377, 9.308], [-7.551, 0.005, 9.315], [0.004, 3.566, 9.31], [-5.375, 3.402, 9.47], [-2.167, 3.407, 9.469], [-5.38, 6.966, 9.47], [-2.17, 6.964, 9.469], [-3.774, 5.207, 9.766], [-3.776, 1.642, 9.77], [-5.353, 1.811, 11.013], [-5.352, 5.372, 11.01], [-2.2, 1.809, 11.011], [-2.2, 5.37, 11.012], [-0.004, 1.757, 12.973], [-0.004, 5.318, 12.973], [-5.665, -0.002, 13.114], [-1.891, 3.56, 13.113], [-5.665, 3.561, 13.114], [-1.891, -0.0, 13.114], [-3.78, 1.761, 13.19], [-3.78, 5.323, 13.19], [-3.775, 7.113, 15.267], [-0.003, 7.11, 15.161], [-3.775, 3.552, 15.266], [-0.003, 3.549, 15.161], [-1.88, 5.331, 15.934], [-5.674, 5.333, 15.928], [-1.878, 1.77, 15.935], [-5.676, 1.772, 15.921], [-1.898, 7.106, 17.526], [-5.656, 7.12, 17.512], [-1.897, 3.547, 17.526], [-5.652, 3.547, 17.51], [0.008, 5.328, 18.152], [-3.785, 5.331, 18.271], [-0.001, 1.77, 18.18], [-3.773, 1.768, 18.277]]}, "structure_relaxed_in_r2scan": {"lattice_angstrom": [[0.0, 7.121, 0.0], [-7.553, 0.0, 0.0], [-2.406, 0.83, 34.796]], "species": ["Si", "Si", "Si", "Si", "Si", "Si", "Si", "Si", "Hf", "Hf", "Hf", "Hf", "N", "N", "N", "N", "N", "N", "N", "N", "N", "N", "N", "N", "C", "C", "C", "C", "C", "C", "C", "C", "C", "C", "C", "C", "C", "C", "C", "C", "C", "C", "C", "C", "C", "C", "C", "C", "C", "C", "C", "C", "C", "C", "C", "C", "C", "C", "C", "C", "C", "C", "C", "C", "C", "C", "C", "C", "C", "C", "C", "C", "C", "C", "C", "C", "C", "C", "C", "C", "C", "C", "C", "C", "C", "C", "C", "C", "C", "C", "C", "C", "C", "C", "C", "C", "C", "C", "C", "C", "C", "C", "C", "C", "C", "C", "C", "C", "C", "C", "C", "C", "C", "C", "C", "C", "C", "C", "C", "C", "C", "C", "C", "C", "C", "C", "C", "C", "C", "C", "C", "C", "C", "C", "C", "C", "C", "C", "C", "C", "C", "C", "C", "C", "C", "C", "C", "C", "C", "C", "C", "C", "C", "C", "C", "C", "C", "C", "C", "C", "C", "C", "C", "C", "C", "C", "C", "C", "C", "C", "C", "C", "C", "C", "C", "C", "C", "C", "C", "C", "C", "C", "C", "C", "C", "C", "C", "C", "C", "C", "C", "C", "C", "C", "C", "C", "C", "C", "C", "C", "C", "C", "C", "C", "N", "N", "N", "N", "N", "N", "N", "N", "N", "N", "N", "N", "Hf", "Hf", "Hf", "Hf", "Si", "Si", "Si", "Si", "Si", "Si", "Si", "Si", "Hf", "Hf", "Hf", "Hf", "Si", "Si", "Si", "Si", "Si", "Si", "Si", "Si", "Hf", "Hf", "Hf", "Hf"], "cartesian_positions_angstrom": [[-3.287, 4.706, -14.501], [-5.098, 2.855, -14.503], [-5.217, 6.359, -14.52], [-3.247, 1.108, -14.49], [-7.03, 4.497, -14.508], [-7.023, 1.002, -14.461], [-1.41, 2.822, -14.291], [-1.407, 6.396, -14.281], [-6.887, 6.031, -12.392], [-6.662, 2.608, -12.359], [-3.762, 6.794, -12.242], [-3.494, 3.368, -12.183], [-3.813, 5.15, -11.109], [-5.077, 2.79, -11.065], [-5.493, 6.971, -10.828], [-6.59, 4.668, -10.685], [-3.373, 1.025, -10.711], [-6.472, 0.854, -10.622], [-0.005, 3.653, -10.574], [-2.32, 0.133, -10.578], [-1.289, 4.372, -10.576], [-2.262, 3.406, -10.563], [-1.16, 0.917, -10.526], [-0.089, 0.024, -10.519], [-3.82, 5.484, -9.697], [-5.004, 2.517, -9.658], [-5.155, 6.261, -9.526], [-3.674, 1.746, -9.479], [-6.379, 5.355, -9.427], [-2.502, 6.284, -9.433], [-6.294, 1.733, -9.411], [-1.293, 5.327, -9.393], [-7.507, 2.692, -9.379], [-2.428, 2.659, -9.377], [-0.056, 6.247, -9.33], [-1.191, 1.776, -9.327], [-3.785, 4.452, -8.313], [-5.028, 3.561, -8.309], [-5.053, 0.007, -8.226], [-6.298, 4.443, -8.207], [-3.763, 0.876, -8.208], [-2.51, 3.57, -8.176], [-6.303, 0.881, -8.157], [-2.51, 7.118, -8.152], [-7.542, 3.563, -8.142], [-1.265, 4.458, -8.141], [-1.241, 0.89, -8.105], [-0.017, 7.116, -8.098], [-3.782, 5.339, -6.981], [-5.029, 2.67, -6.978], [-5.034, 6.225, -6.958], [-3.776, 1.78, -6.945], [-6.284, 5.332, -6.93], [-2.521, 6.224, -6.917], [-6.291, 1.785, -6.923], [-2.525, 2.68, -6.914], [0.005, 2.676, -6.895], [-7.551, 6.216, -6.884], [-1.259, 1.792, -6.888], [-1.262, 5.336, -6.893], [-3.78, 4.449, -5.693], [-5.032, 3.562, -5.694], [-5.035, 7.12, -5.682], [-2.522, 7.12, -5.659], [-6.288, 4.449, -5.67], [-3.781, 0.889, -5.675], [-6.29, 0.893, -5.664], [-2.525, 3.56, -5.66], [-7.55, 3.561, -5.651], [-7.549, -0.004, -5.646], [-1.262, 4.447, -5.649], [-1.259, 0.892, -5.65], [-3.783, 5.341, -4.417], [-5.033, 2.672, -4.418], [-5.034, 6.235, -4.415], [-2.525, 6.23, -4.404], [-3.779, 1.78, -4.41], [-6.289, 1.781, -4.405], [-6.287, 5.34, -4.408], [-2.522, 2.67, -4.403], [-7.551, 2.67, -4.4], [-1.261, 5.342, -4.4], [0.004, 6.23, -4.397], [-1.26, 1.778, -4.399], [0.0, 0.0, -3.147], [-1.259, 4.451, -3.147], [0.0, 3.561, -3.147], [-1.259, 0.89, -3.147], [-5.036, 0.0, -3.147], [-6.294, 4.451, -3.147], [-5.036, 3.561, -3.147], [-6.294, 0.89, -3.147], [-2.518, 0.0, -3.147], [-3.777, 4.451, -3.147], [-2.518, 3.561, -3.147], [-3.777, 0.89, -3.147], [-6.294, 1.78, -1.888], [0.0, 6.231, -1.888], [-6.294, 5.341, -1.888], [0.0, 2.67, -1.888], [-3.777, 1.78, -1.888], [-5.036, 6.231, -1.888], [-3.777, 5.341, -1.888], [-5.036, 2.67, -1.888], [-1.259, 1.78, -1.888], [-2.518, 6.231, -1.888], [-1.259, 5.341, -1.888], [-2.518, 2.67, -1.888], [-5.036, 3.561, -0.629], [-6.294, 0.89, -0.629], [-5.036, 0.0, -0.629], [-6.294, 4.451, -0.629], [-2.518, 3.561, -0.629], [-3.777, 0.89, -0.629], [-2.518, 0.0, -0.629], [-3.777, 4.451, -0.629], [0.0, 3.561, -0.629], [-1.259, 0.89, -0.629], [0.0, 0.0, -0.629], [-1.259, 4.451, -0.629], [-3.777, 5.341, 0.629], [-5.036, 2.67, 0.629], [-3.777, 1.78, 0.629], [-5.036, 6.231, 0.629], [-1.259, 5.341, 0.629], [-2.518, 2.67, 0.629], [-1.259, 1.78, 0.629], [-2.518, 6.231, 0.629], [-6.294, 5.341, 0.629], [-7.553, 2.67, 0.629], [-6.294, 1.78, 0.629], [-7.553, 6.231, 0.629], [-2.518, 0.0, 1.888], [-3.777, 4.451, 1.888], [-2.518, 3.561, 1.888], [-3.777, 0.89, 1.888], [0.0, 0.0, 1.888], [-1.259, 4.451, 1.888], [0.0, 3.561, 1.888], [-1.259, 0.89, 1.888], [-5.036, 0.0, 1.888], [-6.294, 4.451, 1.888], [-5.036, 3.561, 1.888], [-6.294, 0.89, 1.888], [-1.259, 1.78, 3.147], [-2.518, 6.231, 3.147], [-1.259, 5.341, 3.147], [-2.518, 2.67, 3.147], [-6.294, 1.78, 3.147], [-7.553, 6.231, 3.147], [-6.294, 5.341, 3.147], [-7.553, 2.67, 3.147], [-3.777, 1.78, 3.147], [-5.036, 6.231, 3.147], [-3.777, 5.341, 3.147], [-5.036, 2.67, 3.147], [-7.553, 3.564, 4.39], [-1.265, 4.452, 4.397], [-7.552, 0.003, 4.389], [-6.287, 0.892, 4.398], [-1.264, 0.892, 4.399], [-6.287, 4.452, 4.398], [-2.524, 3.561, 4.414], [-5.029, 0.0, 4.415], [-2.525, 7.123, 4.413], [-5.028, 3.561, 4.414], [-3.778, 0.894, 4.428], [-3.777, 4.454, 4.428], [-7.553, 6.228, 5.63], [-7.55, 2.666, 5.632], [-1.261, 5.342, 5.643], [-1.261, 1.784, 5.644], [-6.288, 1.783, 5.642], [-6.29, 5.345, 5.642], [-2.524, 2.677, 5.683], [-5.027, 6.238, 5.684], [-5.029, 2.681, 5.686], [-2.522, 6.239, 5.684], [-3.778, 1.791, 5.717], [-3.774, 5.351, 5.718], [0.003, 7.104, 6.87], [0.002, 3.543, 6.871], [-1.246, 4.446, 6.879], [-6.303, 0.888, 6.879], [-1.247, 0.883, 6.876], [-6.303, 4.445, 6.875], [-2.507, 3.576, 6.954], [-5.042, 0.018, 6.953], [-2.511, 0.018, 6.954], [-5.039, 3.581, 6.957], [-3.777, 0.901, 7.03], [-3.771, 4.461, 7.03], [-6.304, 5.306, 8.11], [-1.243, 5.309, 8.113], [-6.304, 1.749, 8.114], [-1.244, 1.746, 8.111], [0.004, 6.216, 8.117], [-7.552, 2.656, 8.118], [-2.451, 2.706, 8.216], [-5.096, 2.705, 8.216], [-5.098, 6.265, 8.214], [-2.453, 6.265, 8.215], [-3.773, 1.94, 8.406], [-3.775, 5.5, 8.406], [-6.377, 4.392, 9.304], [-6.376, 0.831, 9.304], [-1.17, 0.83, 9.304], [-1.17, 4.391, 9.304], [-7.549, 0.02, 9.304], [0.004, 3.58, 9.305], [-5.355, 3.436, 9.446], [-2.193, 3.436, 9.449], [-5.354, 6.996, 9.446], [-2.193, 6.995, 9.446], [-3.776, 5.276, 9.843], [-3.775, 1.715, 9.842], [-5.376, 1.913, 11.059], [-5.377, 5.474, 11.059], [-2.177, 1.906, 11.056], [-2.177, 5.467, 11.056], [0.007, 1.861, 13.036], [0.004, 5.423, 13.035], [-5.654, 0.096, 13.173], [-1.903, 3.653, 13.17], [-5.656, 3.655, 13.172], [-1.901, 0.092, 13.171], [-3.776, 1.875, 13.253], [-3.776, 5.436, 13.253], [-3.766, 7.216, 15.328], [-0.007, 7.212, 15.225], [-3.764, 3.654, 15.327], [-0.009, 3.652, 15.226], [-1.88, 5.431, 15.959], [-5.669, 5.435, 15.938], [-1.88, 1.868, 15.963], [-5.672, 1.875, 15.942], [-1.894, 7.208, 17.554], [-5.663, 7.217, 17.526], [-1.89, 3.646, 17.55], [-5.659, 3.656, 17.527], [0.014, 5.43, 18.171], [-3.793, 5.429, 18.271], [0.015, 1.87, 18.195], [-3.791, 1.87, 18.278]]}}, {"contact_face": "(010)", "contact_strains_percent": [3.7, -2.6], "area_angstrom2": 53.8, "formula": "C168Hf20N24Si32", "electron_barrier_eV": 2.84, "hole_barrier_eV": 2.46, "interface_energy_J_per_m2": 4.37, "rough_electron_barriers_at_the_semiconductors_upper_and_lower_faces_from_the_field_in_its_middle_eV": [2.74, 2.94], "k_mesh": [4, 4, 1], "largest_force_eV_per_angstrom": 0.267, "relaxation_settled": true, "thickest_mixed_layer_angstrom": 0.0, "contact_atoms": 52, "contact_atoms_over_3.6_angstrom_from_the_semiconductors": 43, "structure_from_the_learned_potential": {"lattice_angstrom": [[0.0, 7.121, 0.0], [-7.553, 0.0, 0.0], [-2.511, 1.658, 36.838]], "species": ["Si", "Si", "Si", "Si", "Si", "Si", "Si", "Si", "Hf", "Hf", "Hf", "Hf", "N", "N", "N", "N", "N", "N", "N", "N", "N", "N", "N", "N", "C", "C", "C", "C", "C", "C", "C", "C", "C", "C", "C", "C", "C", "C", "C", "C", "C", "C", "C", "C", "C", "C", "C", "C", "C", "C", "C", "C", "C", "C", "C", "C", "C", "C", "C", "C", "C", "C", "C", "C", "C", "C", "C", "C", "C", "C", "C", "C", "C", "C", "C", "C", "C", "C", "C", "C", "C", "C", "C", "C", "C", "C", "C", "C", "C", "C", "C", "C", "C", "C", "C", "C", "C", "C", "C", "C", "C", "C", "C", "C", "C", "C", "C", "C", "C", "C", "C", "C", "C", "C", "C", "C", "C", "C", "C", "C", "C", "C", "C", "C", "C", "C", "C", "C", "C", "C", "C", "C", "C", "C", "C", "C", "C", "C", "C", "C", "C", "C", "C", "C", "C", "C", "C", "C", "C", "C", "C", "C", "C", "C", "C", "C", "C", "C", "C", "C", "C", "C", "C", "C", "C", "C", "C", "C", "C", "C", "C", "C", "C", "C", "C", "C", "C", "C", "C", "C", "C", "C", "C", "C", "C", "C", "C", "C", "C", "C", "C", "C", "N", "N", "N", "N", "N", "N", "N", "N", "N", "N", "N", "N", "Si", "Hf", "Hf", "Hf", "Hf", "Si", "Si", "Si", "Si", "Si", "Si", "Si", "Hf", "Hf", "Hf", "Hf", "Si", "Si", "Si", "Si", "Si", "Si", "Si", "Si", "Hf", "Hf", "Hf", "Hf", "Si", "Si", "Si", "Si", "Si", "Si", "Si", "Si", "Hf", "Hf", "Hf", "Hf"], "cartesian_positions_angstrom": [[-0.008, 6.251, -11.938], [-0.009, 2.691, -11.939], [-1.897, 4.452, -11.851], [-1.897, 0.89, -11.852], [-5.673, 0.89, -11.854], [-5.673, 4.452, -11.853], [-3.784, 6.251, -11.73], [-3.784, 2.69, -11.731], [-1.581, 2.64, -9.756], [-5.985, 6.201, -9.755], [-1.579, 6.2, -9.756], [-5.985, 2.641, -9.758], [-0.006, 6.374, -8.509], [-0.006, 2.814, -8.513], [-1.596, 1.053, -8.214], [-1.607, 4.612, -8.214], [-5.948, 4.613, -8.213], [-5.95, 1.057, -8.217], [-3.786, 4.45, -8.059], [-3.777, 0.883, -8.06], [-2.604, 0.083, -8.051], [-2.617, 3.642, -8.052], [-4.951, 0.081, -8.046], [-4.95, 3.633, -8.047], [-7.555, 6.088, -7.104], [-7.553, 2.529, -7.108], [-1.31, 1.744, -6.94], [-1.312, 5.301, -6.942], [-6.238, 5.312, -6.945], [-6.239, 1.752, -6.949], [-3.776, 1.807, -6.879], [-3.774, 5.362, -6.863], [-2.528, 6.271, -6.85], [-5.019, 6.268, -6.85], [-2.529, 2.706, -6.854], [-5.021, 2.704, -6.846], [0.004, 7.11, -5.757], [-7.546, 3.546, -5.763], [-6.287, 0.877, -5.696], [-6.285, 4.437, -5.689], [-1.263, 4.427, -5.686], [-1.264, 0.868, -5.685], [-5.029, 0.007, -5.621], [-3.774, 0.913, -5.626], [-2.523, 7.13, -5.621], [-5.027, 3.566, -5.62], [-2.525, 3.565, -5.627], [-3.774, 4.472, -5.607], [-7.557, 6.221, -4.442], [-7.548, 2.663, -4.446], [-6.301, 1.773, -4.419], [-6.305, 5.34, -4.418], [-1.251, 5.334, -4.417], [-1.247, 1.78, -4.419], [-5.04, 6.229, -4.381], [-5.037, 2.664, -4.385], [-3.776, 1.783, -4.38], [-2.516, 2.668, -4.391], [-2.513, 6.229, -4.39], [-3.777, 5.353, -4.373], [0.0, 0.0, -3.147], [-1.259, 4.451, -3.147], [0.0, 3.561, -3.147], [-1.259, 0.89, -3.147], [-5.036, 0.0, -3.147], [-6.294, 4.451, -3.147], [-5.036, 3.561, -3.147], [-6.294, 0.89, -3.147], [-2.518, 0.0, -3.147], [-3.777, 4.451, -3.147], [-2.518, 3.561, -3.147], [-3.777, 0.89, -3.147], [-6.294, 1.78, -1.888], [0.0, 6.231, -1.888], [-6.294, 5.341, -1.888], [0.0, 2.67, -1.888], [-3.777, 1.78, -1.888], [-5.036, 6.231, -1.888], [-3.777, 5.341, -1.888], [-5.036, 2.67, -1.888], [-1.259, 1.78, -1.888], [-2.518, 6.231, -1.888], [-1.259, 5.341, -1.888], [-2.518, 2.67, -1.888], [-5.036, 3.561, -0.629], [-6.294, 0.89, -0.629], [-5.036, 0.0, -0.629], [-6.294, 4.451, -0.629], [-2.518, 3.561, -0.629], [-3.777, 0.89, -0.629], [-2.518, 0.0, -0.629], [-3.777, 4.451, -0.629], [0.0, 3.561, -0.629], [-1.259, 0.89, -0.629], [0.0, 0.0, -0.629], [-1.259, 4.451, -0.629], [-3.777, 5.341, 0.629], [-5.036, 2.67, 0.629], [-3.777, 1.78, 0.629], [-5.036, 6.231, 0.629], [-1.259, 5.341, 0.629], [-2.518, 2.67, 0.629], [-1.259, 1.78, 0.629], [-2.518, 6.231, 0.629], [-6.294, 5.341, 0.629], [-7.553, 2.67, 0.629], [-6.294, 1.78, 0.629], [-7.553, 6.231, 0.629], [-2.518, 0.0, 1.888], [-3.777, 4.451, 1.888], [-2.518, 3.561, 1.888], [-3.777, 0.89, 1.888], [0.0, 0.0, 1.888], [-1.259, 4.451, 1.888], [0.0, 3.561, 1.888], [-1.259, 0.89, 1.888], [-5.036, 0.0, 1.888], [-6.294, 4.451, 1.888], [-5.036, 3.561, 1.888], [-6.294, 0.89, 1.888], [-1.259, 1.78, 3.147], [-2.518, 6.231, 3.147], [-1.259, 5.341, 3.147], [-2.518, 2.67, 3.147], [-6.294, 1.78, 3.147], [-7.553, 6.231, 3.147], [-6.294, 5.341, 3.147], [-7.553, 2.67, 3.147], [-3.777, 1.78, 3.147], [-5.036, 6.231, 3.147], [-3.777, 5.341, 3.147], [-5.036, 2.67, 3.147], [-3.783, 0.89, 4.398], [-3.782, 4.453, 4.4], [-2.522, 0.003, 4.394], [-1.259, 0.89, 4.405], [-5.043, 0.002, 4.406], [-2.518, 3.564, 4.396], [-1.256, 4.453, 4.405], [-5.042, 3.561, 4.402], [-6.296, 4.452, 4.406], [-7.55, 3.565, 4.412], [-7.552, 0.005, 4.408], [-6.299, 0.89, 4.416], [-3.782, 5.343, 5.646], [-3.782, 1.789, 5.641], [-2.516, 6.236, 5.64], [-2.515, 2.669, 5.642], [-1.254, 5.34, 5.661], [-5.046, 6.234, 5.662], [-1.249, 1.787, 5.66], [-5.045, 2.671, 5.66], [-6.302, 5.339, 5.672], [-7.553, 6.237, 5.673], [0.007, 2.675, 5.684], [-6.298, 1.783, 5.69], [-3.78, 4.438, 6.882], [-2.52, 0.01, 6.883], [-2.517, 3.548, 6.89], [-3.781, 0.899, 6.883], [-1.257, 4.437, 6.906], [-5.045, 3.542, 6.918], [-1.254, 0.901, 6.912], [-5.039, 0.011, 6.922], [-6.291, 4.444, 6.941], [-0.004, 0.006, 6.949], [-7.544, 3.554, 6.968], [-6.305, 0.89, 6.976], [-2.538, 6.236, 8.103], [-3.765, 5.34, 8.103], [-2.507, 2.658, 8.137], [-1.276, 5.34, 8.139], [-3.786, 1.775, 8.14], [-5.03, 6.239, 8.158], [-5.032, 2.648, 8.193], [-1.258, 1.78, 8.19], [-6.272, 5.365, 8.199], [-0.017, 6.221, 8.212], [-7.543, 2.675, 8.294], [-6.306, 1.774, 8.314], [-2.584, 7.113, 9.329], [-3.719, 4.452, 9.327], [-2.486, 3.526, 9.376], [-4.948, 3.586, 9.372], [-3.83, 0.904, 9.383], [-1.28, 4.495, 9.396], [-1.343, 0.869, 9.408], [-5.037, 7.082, 9.44], [-6.169, 4.498, 9.459], [-0.098, 7.068, 9.509], [-7.517, 3.723, 9.569], [-6.34, 0.73, 9.683], [-2.612, 6.23, 10.5], [-3.687, 5.336, 10.509], [-1.454, 5.42, 10.57], [-2.495, 2.569, 10.574], [-3.807, 1.843, 10.605], [-4.863, 6.157, 10.615], [-1.522, 1.58, 10.644], [-4.786, 2.886, 10.64], [-0.428, 6.313, 10.762], [-5.871, 5.208, 10.762], [-7.536, 3.368, 10.938], [-6.326, 0.973, 11.28], [-6.247, 2.619, 11.726], [-0.699, 0.626, 12.401], [-4.555, 4.391, 12.517], [-0.542, 4.545, 12.503], [-4.448, 0.617, 12.575], [-2.545, 2.562, 13.337], [-2.569, 6.073, 13.47], [-6.287, 6.126, 13.6], [-0.414, 2.548, 14.391], [-4.572, 2.546, 14.555], [-0.672, 6.142, 15.01], [-4.385, 6.105, 15.048], [-2.51, 4.262, 15.598], [-2.524, 0.856, 15.596], [-6.306, 0.804, 15.624], [-6.314, 4.319, 15.651], [-0.646, 4.331, 17.697], [-0.644, 0.79, 17.694], [-4.408, 4.33, 17.689], [-4.41, 0.788, 17.685], [-2.523, 6.119, 17.704], [-2.518, 2.561, 17.73], [-6.302, 6.124, 17.73], [-6.302, 2.557, 17.742], [-0.636, 6.12, 19.805], [-0.63, 2.557, 19.829], [-4.41, 6.119, 19.8], [-4.414, 2.556, 19.821], [-2.523, 4.339, 20.581], [-2.523, 0.776, 20.581], [-6.298, 4.342, 20.587], [-6.298, 0.773, 20.59], [-0.622, 4.342, 22.107], [-0.623, 0.776, 22.109], [-4.417, 4.341, 22.106], [-4.417, 0.777, 22.108], [-2.519, 2.558, 22.827], [-2.52, 6.119, 22.828], [-6.296, 2.56, 22.919], [-6.295, 6.12, 22.92]]}, "structure_relaxed_in_r2scan": {"lattice_angstrom": [[0.0, 7.121, 0.0], [-7.553, 0.0, 0.0], [-2.562, 1.724, 36.961]], "species": ["Si", "Si", "Si", "Si", "Si", "Si", "Si", "Si", "Hf", "Hf", "Hf", "Hf", "N", "N", "N", "N", "N", "N", "N", "N", "N", "N", "N", "N", "C", "C", "C", "C", "C", "C", "C", "C", "C", "C", "C", "C", "C", "C", "C", "C", "C", "C", "C", "C", "C", "C", "C", "C", "C", "C", "C", "C", "C", "C", "C", "C", "C", "C", "C", "C", "C", "C", "C", "C", "C", "C", "C", "C", "C", "C", "C", "C", "C", "C", "C", "C", "C", "C", "C", "C", "C", "C", "C", "C", "C", "C", "C", "C", "C", "C", "C", "C", "C", "C", "C", "C", "C", "C", "C", "C", "C", "C", "C", "C", "C", "C", "C", "C", "C", "C", "C", "C", "C", "C", "C", "C", "C", "C", "C", "C", "C", "C", "C", "C", "C", "C", "C", "C", "C", "C", "C", "C", "C", "C", "C", "C", "C", "C", "C", "C", "C", "C", "C", "C", "C", "C", "C", "C", "C", "C", "C", "C", "C", "C", "C", "C", "C", "C", "C", "C", "C", "C", "C", "C", "C", "C", "C", "C", "C", "C", "C", "C", "C", "C", "C", "C", "C", "C", "C", "C", "C", "C", "C", "C", "C", "C", "C", "C", "C", "C", "C", "C", "N", "N", "N", "N", "N", "N", "N", "N", "N", "N", "N", "N", "Si", "Hf", "Hf", "Hf", "Hf", "Si", "Si", "Si", "Si", "Si", "Si", "Si", "Hf", "Hf", "Hf", "Hf", "Si", "Si", "Si", "Si", "Si", "Si", "Si", "Si", "Hf", "Hf", "Hf", "Hf", "Si", "Si", "Si", "Si", "Si", "Si", "Si", "Si", "Hf", "Hf", "Hf", "Hf"], "cartesian_positions_angstrom": [[-0.001, 6.14, -11.988], [-0.001, 2.581, -11.989], [-1.88, 4.358, -11.919], [-1.88, 0.8, -11.92], [-5.674, 0.8, -11.921], [-5.674, 4.358, -11.918], [-3.778, 6.152, -11.766], [-3.777, 2.595, -11.767], [-1.602, 2.543, -9.795], [-5.953, 6.102, -9.796], [-1.602, 6.102, -9.796], [-5.953, 2.541, -9.796], [-0.001, 6.304, -8.583], [-0.0, 2.745, -8.584], [-1.581, 1.021, -8.184], [-1.58, 4.58, -8.185], [-5.976, 4.581, -8.184], [-5.974, 1.02, -8.184], [-3.778, 4.435, -8.052], [-3.777, 0.876, -8.05], [-2.604, 0.064, -8.046], [-2.604, 3.626, -8.045], [-4.95, 0.066, -8.045], [-4.952, 3.626, -8.045], [-7.554, 6.076, -7.147], [-7.552, 2.514, -7.148], [-1.322, 1.753, -6.952], [-1.323, 5.314, -6.954], [-6.232, 5.312, -6.952], [-6.231, 1.75, -6.95], [-3.779, 1.798, -6.861], [-3.775, 5.356, -6.862], [-2.532, 6.271, -6.852], [-5.021, 6.267, -6.855], [-2.532, 2.708, -6.853], [-5.024, 2.71, -6.853], [0.003, 7.116, -5.766], [-7.553, 3.551, -5.767], [-6.285, 0.877, -5.689], [-6.291, 4.438, -5.691], [-1.261, 4.439, -5.694], [-1.261, 0.878, -5.692], [-5.024, 0.008, -5.621], [-3.775, 0.912, -5.612], [-2.524, 7.133, -5.618], [-5.028, 3.572, -5.621], [-2.524, 3.574, -5.623], [-3.776, 4.473, -5.612], [-7.552, 6.227, -4.451], [-7.552, 2.666, -4.45], [-6.301, 1.777, -4.418], [-6.302, 5.336, -4.42], [-1.247, 5.334, -4.421], [-1.25, 1.776, -4.42], [-5.039, 6.23, -4.388], [-5.038, 2.671, -4.389], [-3.774, 1.792, -4.377], [-2.511, 2.673, -4.391], [-2.509, 6.23, -4.388], [-3.774, 5.352, -4.377], [0.0, 0.0, -3.147], [-1.259, 4.451, -3.147], [0.0, 3.561, -3.147], [-1.259, 0.89, -3.147], [-5.036, 0.0, -3.147], [-6.294, 4.451, -3.147], [-5.036, 3.561, -3.147], [-6.294, 0.89, -3.147], [-2.518, 0.0, -3.147], [-3.777, 4.451, -3.147], [-2.518, 3.561, -3.147], [-3.777, 0.89, -3.147], [-6.294, 1.78, -1.888], [0.0, 6.231, -1.888], [-6.294, 5.341, -1.888], [0.0, 2.67, -1.888], [-3.777, 1.78, -1.888], [-5.036, 6.231, -1.888], [-3.777, 5.341, -1.888], [-5.036, 2.67, -1.888], [-1.259, 1.78, -1.888], [-2.518, 6.231, -1.888], [-1.259, 5.341, -1.888], [-2.518, 2.67, -1.888], [-5.036, 3.561, -0.629], [-6.294, 0.89, -0.629], [-5.036, 0.0, -0.629], [-6.294, 4.451, -0.629], [-2.518, 3.561, -0.629], [-3.777, 0.89, -0.629], [-2.518, 0.0, -0.629], [-3.777, 4.451, -0.629], [0.0, 3.561, -0.629], [-1.259, 0.89, -0.629], [0.0, 0.0, -0.629], [-1.259, 4.451, -0.629], [-3.777, 5.341, 0.629], [-5.036, 2.67, 0.629], [-3.777, 1.78, 0.629], [-5.036, 6.231, 0.629], [-1.259, 5.341, 0.629], [-2.518, 2.67, 0.629], [-1.259, 1.78, 0.629], [-2.518, 6.231, 0.629], [-6.294, 5.341, 0.629], [-7.553, 2.67, 0.629], [-6.294, 1.78, 0.629], [-7.553, 6.231, 0.629], [-2.518, 0.0, 1.888], [-3.777, 4.451, 1.888], [-2.518, 3.561, 1.888], [-3.777, 0.89, 1.888], [0.0, 0.0, 1.888], [-1.259, 4.451, 1.888], [0.0, 3.561, 1.888], [-1.259, 0.89, 1.888], [-5.036, 0.0, 1.888], [-6.294, 4.451, 1.888], [-5.036, 3.561, 1.888], [-6.294, 0.89, 1.888], [-1.259, 1.78, 3.147], [-2.518, 6.231, 3.147], [-1.259, 5.341, 3.147], [-2.518, 2.67, 3.147], [-6.294, 1.78, 3.147], [-7.553, 6.231, 3.147], [-6.294, 5.341, 3.147], [-7.553, 2.67, 3.147], [-3.777, 1.78, 3.147], [-5.036, 6.231, 3.147], [-3.777, 5.341, 3.147], [-5.036, 2.67, 3.147], [-3.782, 0.891, 4.401], [-3.781, 4.451, 4.398], [-2.519, 0.001, 4.396], [-1.257, 0.892, 4.405], [-5.041, -0.0, 4.406], [-2.516, 3.562, 4.399], [-1.254, 4.451, 4.405], [-5.041, 3.559, 4.407], [-6.297, 4.452, 4.411], [-7.55, 3.559, 4.416], [-7.553, 0.0, 4.412], [-6.298, 0.891, 4.419], [-3.784, 5.339, 5.647], [-3.778, 1.783, 5.654], [-2.519, 6.232, 5.642], [-2.513, 2.67, 5.651], [-1.254, 5.342, 5.66], [-5.043, 6.236, 5.664], [-1.25, 1.783, 5.665], [-5.043, 2.668, 5.668], [-6.294, 5.336, 5.679], [-7.547, 6.23, 5.675], [0.006, 2.672, 5.692], [-6.298, 1.78, 5.698], [-3.775, 4.438, 6.887], [-2.514, 0.006, 6.883], [-2.512, 3.554, 6.898], [-3.776, 0.89, 6.898], [-1.254, 4.445, 6.915], [-5.041, 3.55, 6.925], [-1.25, 0.9, 6.922], [-5.036, 0.008, 6.926], [-6.294, 4.445, 6.951], [-0.001, 0.0, 6.949], [-7.547, 3.553, 6.977], [-6.302, 0.888, 6.986], [-2.537, 6.232, 8.097], [-3.76, 5.336, 8.104], [-2.509, 2.664, 8.146], [-1.271, 5.344, 8.15], [-3.786, 1.772, 8.151], [-5.027, 6.234, 8.159], [-5.028, 2.658, 8.201], [-1.261, 1.786, 8.195], [-6.27, 5.359, 8.209], [-0.013, 6.219, 8.211], [-7.539, 2.676, 8.304], [-6.299, 1.774, 8.324], [-2.571, 7.094, 9.335], [-3.712, 4.453, 9.333], [-2.479, 3.52, 9.399], [-4.95, 3.59, 9.393], [-3.819, 0.9, 9.4], [-1.271, 4.502, 9.416], [-1.343, 0.874, 9.416], [-5.031, 7.076, 9.439], [-6.166, 4.512, 9.486], [-0.113, 7.066, 9.506], [-7.515, 3.731, 9.592], [-6.347, 0.712, 9.689], [-2.599, 6.203, 10.496], [-3.676, 5.334, 10.514], [-1.429, 5.417, 10.599], [-2.496, 2.561, 10.588], [-3.801, 1.842, 10.61], [-4.853, 6.166, 10.615], [-1.518, 1.586, 10.647], [-4.789, 2.887, 10.651], [-0.408, 6.342, 10.764], [-5.854, 5.213, 10.772], [-7.522, 3.371, 10.947], [-6.328, 0.987, 11.174], [-6.263, 2.592, 11.737], [-0.668, 0.633, 12.435], [-4.538, 4.378, 12.532], [-0.654, 4.39, 12.6], [-4.514, 0.591, 12.602], [-2.583, 2.525, 13.436], [-2.594, 6.079, 13.493], [-6.346, 6.051, 13.602], [-0.504, 2.51, 14.582], [-4.623, 2.534, 14.618], [-0.718, 6.109, 15.001], [-4.425, 6.059, 15.026], [-2.554, 4.246, 15.673], [-2.574, 0.804, 15.655], [-6.326, 0.752, 15.676], [-6.352, 4.298, 15.713], [-0.685, 4.295, 17.766], [-0.677, 0.756, 17.76], [-4.446, 4.296, 17.765], [-4.45, 0.751, 17.762], [-2.569, 6.089, 17.783], [-2.56, 2.528, 17.798], [-6.335, 6.084, 17.8], [-6.343, 2.521, 17.802], [-0.673, 6.088, 19.88], [-0.67, 2.524, 19.898], [-4.453, 6.086, 19.884], [-4.455, 2.524, 19.898], [-2.563, 4.307, 20.68], [-2.563, 0.744, 20.685], [-6.34, 4.308, 20.707], [-6.339, 0.741, 20.713], [-0.669, 4.308, 22.201], [-0.669, 0.745, 22.207], [-4.457, 4.307, 22.2], [-4.457, 0.747, 22.208], [-2.563, 2.524, 22.904], [-2.562, 6.087, 22.904], [-6.339, 2.527, 23.0], [-6.34, 6.088, 22.999]]}}, {"contact_face": "(110)", "contact_strains_percent": [0.5, -2.2], "area_angstrom2": 53.8, "formula": "C144Hf16N24Si24", "electron_barrier_eV": 2.79, "hole_barrier_eV": 2.51, "interface_energy_J_per_m2": 4.48, "rough_electron_barriers_at_the_semiconductors_upper_and_lower_faces_from_the_field_in_its_middle_eV": [3.1, 2.48], "k_mesh": [4, 4, 1], "largest_force_eV_per_angstrom": 0.134, "relaxation_settled": true, "thickest_mixed_layer_angstrom": 0.0, "contact_atoms": 40, "contact_atoms_over_3.6_angstrom_from_the_semiconductors": 32, "structure_from_the_learned_potential": {"lattice_angstrom": [[0.0, 7.121, 0.0], [-7.553, 0.0, 0.0], [3.519, 0.327, 30.83]], "species": ["Si", "Si", "Si", "Si", "Si", "Si", "Si", "Si", "Hf", "Hf", "Hf", "Hf", "N", "N", "N", "N", "N", "N", "N", "N", "N", "N", "N", "N", "C", "C", "C", "C", "C", "C", "C", "C", "C", "C", "C", "C", "C", "C", "C", "C", "C", "C", "C", "C", "C", "C", "C", "C", "C", "C", "C", "C", "C", "C", "C", "C", "C", "C", "C", "C", "C", "C", "C", "C", "C", "C", "C", "C", "C", "C", "C", "C", "C", "C", "C", "C", "C", "C", "C", "C", "C", "C", "C", "C", "C", "C", "C", "C", "C", "C", "C", "C", "C", "C", "C", "C", "C", "C", "C", "C", "C", "C", "C", "C", "C", "C", "C", "C", "C", "C", "C", "C", "C", "C", "C", "C", "C", "C", "C", "C", "C", "C", "C", "C", "C", "C", "C", "C", "C", "C", "C", "C", "C", "C", "C", "C", "C", "C", "C", "C", "C", "C", "C", "C", "C", "C", "C", "C", "C", "C", "C", "C", "C", "C", "C", "C", "C", "C", "C", "C", "C", "C", "C", "C", "C", "C", "C", "C", "N", "N", "N", "N", "N", "N", "N", "N", "N", "N", "N", "N", "Hf", "Hf", "Hf", "Hf", "Si", "Si", "Si", "Si", "Si", "Si", "Si", "Si", "Hf", "Hf", "Hf", "Hf", "Si", "Si", "Si", "Si", "Si", "Si", "Si", "Si", "Hf", "Hf", "Hf", "Hf"], "cartesian_positions_angstrom": [[-7.203, 5.742, -12.641], [-7.194, 2.168, -12.601], [-4.697, 3.94, -12.001], [-4.807, 0.381, -11.978], [-3.134, 5.754, -11.894], [-3.133, 2.141, -11.708], [-0.108, 3.977, -11.054], [-0.115, 0.385, -11.024], [-5.563, 5.654, -10.114], [-5.549, 2.2, -10.044], [-2.686, 4.08, -9.918], [-2.835, 0.212, -9.836], [-3.782, 5.478, -8.822], [-4.244, 1.085, -8.387], [-5.305, 3.422, -8.219], [-5.282, 0.114, -8.164], [-6.341, 4.413, -8.114], [-2.279, 3.413, -8.098], [-2.115, 7.052, -8.052], [-0.008, 3.558, -8.054], [-1.214, 4.346, -8.035], [-6.428, 0.933, -8.024], [-7.507, 0.025, -8.031], [-1.122, 0.837, -8.013], [-3.771, 5.554, -7.217], [-3.871, 1.8, -7.046], [-2.502, 2.613, -6.972], [-5.064, 6.306, -6.957], [-5.11, 2.699, -6.937], [-2.437, 6.258, -6.938], [-6.278, 5.334, -6.9], [-1.244, 5.298, -6.872], [-7.528, 6.21, -6.872], [-1.232, 1.755, -6.855], [-0.005, 2.682, -6.841], [-6.337, 1.794, -6.829], [-3.774, 4.446, -5.779], [-3.79, 0.887, -5.72], [-2.526, 3.546, -5.705], [-5.04, 3.586, -5.698], [-5.041, 0.008, -5.667], [-2.508, 0.005, -5.672], [-6.286, 4.463, -5.639], [-1.255, 4.439, -5.634], [0.001, 3.559, -5.612], [-1.248, 0.887, -5.616], [-6.305, 0.89, -5.616], [-7.55, 7.1, -5.609], [-3.773, 5.344, -4.454], [-5.026, 2.68, -4.416], [-3.781, 1.784, -4.429], [-5.026, 6.231, -4.41], [-2.532, 2.673, -4.42], [-2.524, 6.235, -4.415], [-6.285, 5.344, -4.39], [-1.264, 5.336, -4.388], [-7.551, 2.67, -4.374], [-1.259, 1.785, -4.383], [-7.55, 6.221, -4.374], [-6.292, 1.787, -4.381], [0.0, 0.0, -3.147], [-1.259, 4.451, -3.147], [0.0, 3.561, -3.147], [-1.259, 0.89, -3.147], [-5.036, 0.0, -3.147], [-6.294, 4.451, -3.147], [-5.036, 3.561, -3.147], [-6.294, 0.89, -3.147], [-2.518, 0.0, -3.147], [-3.777, 4.451, -3.147], [-2.518, 3.561, -3.147], [-3.777, 0.89, -3.147], [-6.294, 1.78, -1.888], [0.0, 6.231, -1.888], [-6.294, 5.341, -1.888], [0.0, 2.67, -1.888], [-3.777, 1.78, -1.888], [-5.036, 6.231, -1.888], [-3.777, 5.341, -1.888], [-5.036, 2.67, -1.888], [-1.259, 1.78, -1.888], [-2.518, 6.231, -1.888], [-1.259, 5.341, -1.888], [-2.518, 2.67, -1.888], [-5.036, 3.561, -0.629], [-6.294, 0.89, -0.629], [-5.036, 0.0, -0.629], [-6.294, 4.451, -0.629], [-2.518, 3.561, -0.629], [-3.777, 0.89, -0.629], [-2.518, 0.0, -0.629], [-3.777, 4.451, -0.629], [0.0, 3.561, -0.629], [-1.259, 0.89, -0.629], [0.0, 0.0, -0.629], [-1.259, 4.451, -0.629], [-3.777, 5.341, 0.629], [-5.036, 2.67, 0.629], [-3.777, 1.78, 0.629], [-5.036, 6.231, 0.629], [-1.259, 5.341, 0.629], [-2.518, 2.67, 0.629], [-1.259, 1.78, 0.629], [-2.518, 6.231, 0.629], [-6.294, 5.341, 0.629], [-7.553, 2.67, 0.629], [-6.294, 1.78, 0.629], [-7.553, 6.231, 0.629], [-2.518, 0.0, 1.888], [-3.777, 4.451, 1.888], [-2.518, 3.561, 1.888], [-3.777, 0.89, 1.888], [0.0, 0.0, 1.888], [-1.259, 4.451, 1.888], [0.0, 3.561, 1.888], [-1.259, 0.89, 1.888], [-5.036, 0.0, 1.888], [-6.294, 4.451, 1.888], [-5.036, 3.561, 1.888], [-6.294, 0.89, 1.888], [-1.259, 1.78, 3.147], [-2.518, 6.231, 3.147], [-1.259, 5.341, 3.147], [-2.518, 2.67, 3.147], [-6.294, 1.78, 3.147], [-7.553, 6.231, 3.147], [-6.294, 5.341, 3.147], [-7.553, 2.67, 3.147], [-3.777, 1.78, 3.147], [-5.036, 6.231, 3.147], [-3.777, 5.341, 3.147], [-5.036, 2.67, 3.147], [-2.527, 0.002, 4.377], [-2.523, 3.568, 4.37], [-1.258, 4.45, 4.381], [-1.258, 0.886, 4.385], [-3.788, 4.446, 4.388], [-3.788, 0.887, 4.387], [-7.548, 3.552, 4.409], [-7.546, 7.107, 4.418], [-5.051, 3.552, 4.427], [-5.043, 7.108, 4.425], [-6.299, 4.443, 4.449], [-6.294, 0.875, 4.449], [-2.523, 2.68, 5.595], [-1.278, 5.347, 5.61], [-2.53, 6.242, 5.606], [-1.27, 1.784, 5.618], [-3.777, 5.34, 5.627], [-3.774, 1.78, 5.627], [-0.001, 2.658, 5.668], [-7.561, 6.215, 5.678], [-5.032, 6.208, 5.702], [-5.028, 2.652, 5.706], [-6.294, 5.339, 5.778], [-6.287, 1.778, 5.775], [-2.529, 3.57, 6.83], [-1.289, 4.479, 6.838], [-2.528, 0.008, 6.839], [-1.294, 0.914, 6.842], [-3.769, 4.469, 6.853], [-3.762, 0.91, 6.857], [-0.073, 3.533, 6.928], [-0.073, -0.014, 6.921], [-4.977, 7.098, 6.964], [-4.971, 3.525, 6.976], [-6.281, 4.278, 7.154], [-6.288, 0.726, 7.159], [-1.347, 5.382, 8.007], [-2.507, 6.214, 8.014], [-1.358, 1.823, 8.002], [-2.515, 2.66, 8.012], [-0.307, 6.276, 8.038], [-0.313, 2.706, 8.048], [-3.678, 5.383, 8.063], [-3.678, 1.818, 8.07], [-4.7, 6.364, 8.235], [-4.702, 2.793, 8.247], [-6.224, 4.43, 8.726], [-6.223, 0.871, 8.728], [-6.781, 6.147, 9.683], [-6.78, 2.586, 9.686], [-4.187, 4.201, 9.962], [-4.187, 0.636, 9.963], [-2.051, 6.039, 10.952], [-2.054, 2.479, 10.952], [-6.45, 4.287, 11.768], [-6.449, 0.727, 11.768], [-4.816, 2.476, 11.956], [-4.822, 6.036, 11.957], [-2.51, 4.267, 12.539], [-2.51, 0.705, 12.539], [-0.39, 6.059, 13.177], [-0.391, 2.498, 13.174], [-4.882, 4.272, 14.007], [-4.884, 0.713, 14.006], [-2.838, 6.057, 14.544], [-2.829, 2.499, 14.551], [-0.109, 4.273, 15.173], [-0.103, 0.715, 15.174], [-6.126, 6.053, 15.567], [-6.135, 2.497, 15.553], [-3.302, 4.269, 16.251], [-3.306, 0.72, 16.24], [-1.277, 6.057, 16.783], [-1.26, 2.487, 16.819], [-5.785, 4.255, 17.546], [-5.768, 0.74, 17.534]]}, "structure_relaxed_in_r2scan": {"lattice_angstrom": [[0.0, 7.121, 0.0], [-7.553, 0.0, 0.0], [4.124, 0.193, 30.837]], "species": ["Si", "Si", "Si", "Si", "Si", "Si", "Si", "Si", "Hf", "Hf", "Hf", "Hf", "N", "N", "N", "N", "N", "N", "N", "N", "N", "N", "N", "N", "C", "C", "C", "C", "C", "C", "C", "C", "C", "C", "C", "C", "C", "C", "C", "C", "C", "C", "C", "C", "C", "C", "C", "C", "C", "C", "C", "C", "C", "C", "C", "C", "C", "C", "C", "C", "C", "C", "C", "C", "C", "C", "C", "C", "C", "C", "C", "C", "C", "C", "C", "C", "C", "C", "C", "C", "C", "C", "C", "C", "C", "C", "C", "C", "C", "C", "C", "C", "C", "C", "C", "C", "C", "C", "C", "C", "C", "C", "C", "C", "C", "C", "C", "C", "C", "C", "C", "C", "C", "C", "C", "C", "C", "C", "C", "C", "C", "C", "C", "C", "C", "C", "C", "C", "C", "C", "C", "C", "C", "C", "C", "C", "C", "C", "C", "C", "C", "C", "C", "C", "C", "C", "C", "C", "C", "C", "C", "C", "C", "C", "C", "C", "C", "C", "C", "C", "C", "C", "C", "C", "C", "C", "C", "C", "N", "N", "N", "N", "N", "N", "N", "N", "N", "N", "N", "N", "Hf", "Hf", "Hf", "Hf", "Si", "Si", "Si", "Si", "Si", "Si", "Si", "Si", "Hf", "Hf", "Hf", "Hf", "Si", "Si", "Si", "Si", "Si", "Si", "Si", "Si", "Hf", "Hf", "Hf", "Hf"], "cartesian_positions_angstrom": [[-7.233, 5.778, -12.694], [-7.218, 2.2, -12.647], [-4.585, 3.983, -12.04], [-4.677, 0.42, -12.041], [-3.037, 5.798, -11.886], [-3.047, 2.188, -11.721], [-0.11, 4.029, -11.074], [-0.131, 0.404, -11.037], [-5.549, 5.7, -10.193], [-5.572, 2.219, -10.111], [-2.665, 4.117, -9.923], [-2.82, 0.264, -9.855], [-3.796, 5.487, -8.785], [-4.235, 1.116, -8.38], [-5.301, 3.43, -8.217], [-5.267, 0.148, -8.161], [-6.334, 4.417, -8.12], [-2.281, 3.415, -8.094], [-2.107, 7.057, -8.063], [-0.002, 3.575, -8.057], [-1.222, 4.353, -8.05], [-6.42, 0.947, -8.036], [-7.497, 0.048, -8.033], [-1.115, 0.852, -8.034], [-3.766, 5.59, -7.304], [-3.868, 1.811, -7.05], [-2.496, 2.611, -6.971], [-5.056, 6.324, -6.978], [-5.11, 2.704, -6.949], [-2.43, 6.261, -6.954], [-6.271, 5.343, -6.92], [-1.241, 5.297, -6.883], [-7.525, 6.222, -6.882], [-1.226, 1.747, -6.863], [-0.003, 2.694, -6.853], [-6.335, 1.792, -6.836], [-3.773, 4.439, -5.763], [-3.788, 0.896, -5.727], [-2.529, 3.539, -5.695], [-5.038, 3.587, -5.699], [-5.037, 0.012, -5.673], [-2.513, 0.001, -5.677], [-6.284, 4.469, -5.65], [-1.254, 4.436, -5.64], [0.003, 3.564, -5.619], [-1.246, 0.878, -5.624], [-6.306, 0.887, -5.622], [-7.548, 7.097, -5.613], [-3.772, 5.34, -4.456], [-5.032, 2.679, -4.419], [-3.781, 1.786, -4.432], [-5.026, 6.231, -4.417], [-2.527, 2.67, -4.414], [-2.524, 6.234, -4.416], [-6.286, 5.345, -4.397], [-1.267, 5.335, -4.396], [-7.548, 2.67, -4.381], [-1.259, 1.782, -4.392], [-7.553, 6.218, -4.382], [-6.291, 1.782, -4.388], [0.0, 0.0, -3.147], [-1.259, 4.451, -3.147], [0.0, 3.561, -3.147], [-1.259, 0.89, -3.147], [-5.036, 0.0, -3.147], [-6.294, 4.451, -3.147], [-5.036, 3.561, -3.147], [-6.294, 0.89, -3.147], [-2.518, 0.0, -3.147], [-3.777, 4.451, -3.147], [-2.518, 3.561, -3.147], [-3.777, 0.89, -3.147], [-6.294, 1.78, -1.888], [0.0, 6.231, -1.888], [-6.294, 5.341, -1.888], [0.0, 2.67, -1.888], [-3.777, 1.78, -1.888], [-5.036, 6.231, -1.888], [-3.777, 5.341, -1.888], [-5.036, 2.67, -1.888], [-1.259, 1.78, -1.888], [-2.518, 6.231, -1.888], [-1.259, 5.341, -1.888], [-2.518, 2.67, -1.888], [-5.036, 3.561, -0.629], [-6.294, 0.89, -0.629], [-5.036, 0.0, -0.629], [-6.294, 4.451, -0.629], [-2.518, 3.561, -0.629], [-3.777, 0.89, -0.629], [-2.518, 0.0, -0.629], [-3.777, 4.451, -0.629], [0.0, 3.561, -0.629], [-1.259, 0.89, -0.629], [0.0, 0.0, -0.629], [-1.259, 4.451, -0.629], [-3.777, 5.341, 0.629], [-5.036, 2.67, 0.629], [-3.777, 1.78, 0.629], [-5.036, 6.231, 0.629], [-1.259, 5.341, 0.629], [-2.518, 2.67, 0.629], [-1.259, 1.78, 0.629], [-2.518, 6.231, 0.629], [-6.294, 5.341, 0.629], [-7.553, 2.67, 0.629], [-6.294, 1.78, 0.629], [-7.553, 6.231, 0.629], [-2.518, 0.0, 1.888], [-3.777, 4.451, 1.888], [-2.518, 3.561, 1.888], [-3.777, 0.89, 1.888], [0.0, 0.0, 1.888], [-1.259, 4.451, 1.888], [0.0, 3.561, 1.888], [-1.259, 0.89, 1.888], [-5.036, 0.0, 1.888], [-6.294, 4.451, 1.888], [-5.036, 3.561, 1.888], [-6.294, 0.89, 1.888], [-1.259, 1.78, 3.147], [-2.518, 6.231, 3.147], [-1.259, 5.341, 3.147], [-2.518, 2.67, 3.147], [-6.294, 1.78, 3.147], [-7.553, 6.231, 3.147], [-6.294, 5.341, 3.147], [-7.553, 2.67, 3.147], [-3.777, 1.78, 3.147], [-5.036, 6.231, 3.147], [-3.777, 5.341, 3.147], [-5.036, 2.67, 3.147], [-2.518, 0.008, 4.377], [-2.518, 3.569, 4.376], [-1.255, 4.449, 4.383], [-1.256, 0.889, 4.384], [-3.781, 4.448, 4.393], [-3.78, 0.888, 4.393], [-7.544, 3.555, 4.413], [-7.546, 7.115, 4.414], [-5.042, 3.557, 4.427], [-5.042, 7.118, 4.427], [-6.293, 4.448, 4.453], [-6.294, 0.886, 4.452], [-2.518, 2.684, 5.607], [-1.267, 5.346, 5.612], [-2.518, 6.245, 5.607], [-1.267, 1.786, 5.613], [-3.768, 5.347, 5.632], [-3.769, 1.787, 5.632], [-0.007, 2.66, 5.672], [-7.561, 6.22, 5.673], [-5.022, 6.215, 5.708], [-5.023, 2.654, 5.708], [-6.292, 5.334, 5.773], [-6.292, 1.773, 5.772], [-2.517, 3.576, 6.848], [-1.282, 4.488, 6.85], [-2.518, 0.016, 6.848], [-1.282, 0.927, 6.85], [-3.757, 4.48, 6.869], [-3.757, 0.92, 6.869], [-0.078, 3.53, 6.927], [-0.077, -0.03, 6.928], [-4.954, 7.097, 6.977], [-4.954, 3.536, 6.977], [-6.297, 4.278, 7.148], [-6.296, 0.719, 7.148], [-1.329, 5.388, 8.026], [-2.493, 6.23, 8.036], [-1.33, 1.828, 8.026], [-2.493, 2.67, 8.036], [-0.295, 6.29, 8.086], [-0.296, 2.73, 8.086], [-3.66, 5.377, 8.091], [-3.661, 1.817, 8.091], [-4.666, 6.378, 8.256], [-4.666, 2.818, 8.256], [-6.289, 4.464, 8.577], [-6.289, 0.904, 8.577], [-6.429, 6.186, 9.554], [-6.429, 2.626, 9.554], [-3.437, 4.064, 10.111], [-3.434, 0.503, 10.109], [-1.426, 5.944, 10.988], [-1.428, 2.38, 10.99], [-5.954, 4.211, 11.678], [-5.951, 0.65, 11.679], [-4.398, 2.383, 11.944], [-4.41, 5.943, 11.945], [-1.857, 4.164, 12.579], [-1.857, 0.602, 12.585], [0.241, 5.978, 13.19], [0.233, 2.418, 13.191], [-4.281, 4.166, 13.957], [-4.278, 0.611, 13.958], [-2.237, 5.96, 14.518], [-2.232, 2.403, 14.519], [0.521, 4.184, 15.173], [0.518, 0.626, 15.175], [-5.508, 5.964, 15.531], [-5.515, 2.404, 15.523], [-2.706, 4.179, 16.222], [-2.706, 0.623, 16.215], [-0.677, 5.965, 16.78], [-0.656, 2.4, 16.808], [-5.167, 4.159, 17.498], [-5.158, 0.649, 17.494]]}}, {"contact_face": "(110)", "contact_strains_percent": [3.7, -5.3], "area_angstrom2": 53.8, "formula": "C180Hf16N24Si24", "electron_barrier_eV": 2.81, "hole_barrier_eV": 2.49, "interface_energy_J_per_m2": 4.55, "rough_electron_barriers_at_the_semiconductors_upper_and_lower_faces_from_the_field_in_its_middle_eV": [2.93, 2.69], "k_mesh": [4, 4, 1], "largest_force_eV_per_angstrom": 0.322, "relaxation_settled": true, "thickest_mixed_layer_angstrom": 0.0, "contact_atoms": 40, "contact_atoms_over_3.6_angstrom_from_the_semiconductors": 32, "structure_from_the_learned_potential": {"lattice_angstrom": [[0.0, 7.121, 0.0], [-7.553, 0.0, 0.0], [0.663, 0.568, 34.575]], "species": ["Si", "Si", "Si", "Si", "Si", "Si", "Si", "Si", "Hf", "Hf", "Hf", "Hf", "N", "N", "N", "N", "N", "N", "N", "N", "N", "N", "N", "N", "C", "C", "C", "C", "C", "C", "C", "C", "C", "C", "C", "C", "C", "C", "C", "C", "C", "C", "C", "C", "C", "C", "C", "C", "C", "C", "C", "C", "C", "C", "C", "C", "C", "C", "C", "C", "C", "C", "C", "C", "C", "C", "C", "C", "C", "C", "C", "C", "C", "C", "C", "C", "C", "C", "C", "C", "C", "C", "C", "C", "C", "C", "C", "C", "C", "C", "C", "C", "C", "C", "C", "C", "C", "C", "C", "C", "C", "C", "C", "C", "C", "C", "C", "C", "C", "C", "C", "C", "C", "C", "C", "C", "C", "C", "C", "C", "C", "C", "C", "C", "C", "C", "C", "C", "C", "C", "C", "C", "C", "C", "C", "C", "C", "C", "C", "C", "C", "C", "C", "C", "C", "C", "C", "C", "C", "C", "C", "C", "C", "C", "C", "C", "C", "C", "C", "C", "C", "C", "C", "C", "C", "C", "C", "C", "C", "C", "C", "C", "C", "C", "C", "C", "C", "C", "C", "C", "C", "C", "C", "C", "C", "C", "C", "C", "C", "C", "C", "C", "C", "C", "C", "C", "C", "C", "C", "C", "C", "C", "C", "C", "N", "N", "N", "N", "N", "N", "N", "N", "N", "N", "N", "N", "Hf", "Hf", "Hf", "Hf", "Si", "Si", "Si", "Si", "Si", "Si", "Si", "Si", "Hf", "Hf", "Hf", "Hf", "Si", "Si", "Si", "Si", "Si", "Si", "Si", "Si", "Hf", "Hf", "Hf", "Hf"], "cartesian_positions_angstrom": [[-7.213, 6.991, -13.97], [-3.447, 6.947, -13.875], [-1.583, 4.561, -13.283], [-5.314, 4.636, -13.13], [-7.267, 3.091, -13.054], [-3.454, 3.069, -12.811], [-1.5, 0.284, -12.448], [-5.35, 0.172, -12.374], [-7.368, 5.518, -11.339], [-5.575, 2.546, -11.246], [-2.972, 5.536, -11.061], [-1.366, 2.659, -10.93], [-1.363, 4.608, -9.981], [-1.503, 0.934, -9.669], [-2.324, 7.029, -9.646], [-7.289, 2.701, -9.434], [-7.285, 6.363, -9.407], [-2.838, 2.754, -9.394], [-3.972, 5.222, -9.314], [-6.246, 5.447, -9.314], [-4.983, 6.182, -9.297], [-3.881, 1.848, -9.286], [-6.217, 1.814, -9.253], [-5.048, 2.668, -9.174], [-1.291, 4.335, -8.431], [-7.513, 3.56, -8.25], [-2.594, 3.534, -8.207], [-7.486, -0.003, -8.198], [-1.239, 0.83, -8.198], [-2.52, 0.038, -8.171], [-6.303, 4.485, -8.137], [-3.83, 4.45, -8.121], [-5.004, 7.114, -8.122], [-6.262, 0.887, -8.111], [-3.788, 0.91, -8.118], [-5.061, 3.583, -8.059], [-1.261, 5.33, -7.053], [-2.527, 6.191, -6.98], [-1.242, 1.81, -6.993], [-7.544, 2.685, -6.951], [-7.552, 6.223, -6.952], [-2.527, 2.671, -6.938], [-3.79, 5.337, -6.894], [-6.3, 5.35, -6.888], [-5.034, 6.239, -6.875], [-3.788, 1.781, -6.877], [-6.29, 1.778, -6.879], [-5.05, 2.681, -6.844], [-1.258, 4.451, -5.72], [-1.26, 0.889, -5.7], [-2.515, 7.117, -5.692], [-0.004, 3.567, -5.68], [-2.512, 3.566, -5.676], [-0.01, 7.118, -5.677], [-3.775, 4.45, -5.645], [-3.777, 0.885, -5.648], [-6.302, 4.458, -5.64], [-6.3, 0.887, -5.638], [-5.038, 7.122, -5.634], [-5.041, 3.571, -5.618], [-1.26, 5.345, -4.43], [-1.26, 1.78, -4.422], [-2.513, 6.231, -4.421], [-0.008, 2.674, -4.409], [-2.511, 2.673, -4.411], [-7.562, 6.235, -4.412], [-3.773, 5.343, -4.4], [-3.77, 1.779, -4.397], [-6.301, 5.348, -4.393], [-5.036, 6.231, -4.394], [-6.304, 1.782, -4.393], [-5.038, 2.668, -4.388], [0.0, 0.0, -3.147], [-1.259, 4.451, -3.147], [0.0, 3.561, -3.147], [-1.259, 0.89, -3.147], [-5.036, 0.0, -3.147], [-6.294, 4.451, -3.147], [-5.036, 3.561, -3.147], [-6.294, 0.89, -3.147], [-2.518, 0.0, -3.147], [-3.777, 4.451, -3.147], [-2.518, 3.561, -3.147], [-3.777, 0.89, -3.147], [-6.294, 1.78, -1.888], [0.0, 6.231, -1.888], [-6.294, 5.341, -1.888], [0.0, 2.67, -1.888], [-3.777, 1.78, -1.888], [-5.036, 6.231, -1.888], [-3.777, 5.341, -1.888], [-5.036, 2.67, -1.888], [-1.259, 1.78, -1.888], [-2.518, 6.231, -1.888], [-1.259, 5.341, -1.888], [-2.518, 2.67, -1.888], [-5.036, 3.561, -0.629], [-6.294, 0.89, -0.629], [-5.036, 0.0, -0.629], [-6.294, 4.451, -0.629], [-2.518, 3.561, -0.629], [-3.777, 0.89, -0.629], [-2.518, 0.0, -0.629], [-3.777, 4.451, -0.629], [0.0, 3.561, -0.629], [-1.259, 0.89, -0.629], [0.0, 0.0, -0.629], [-1.259, 4.451, -0.629], [-3.777, 5.341, 0.629], [-5.036, 2.67, 0.629], [-3.777, 1.78, 0.629], [-5.036, 6.231, 0.629], [-1.259, 5.341, 0.629], [-2.518, 2.67, 0.629], [-1.259, 1.78, 0.629], [-2.518, 6.231, 0.629], [-6.294, 5.341, 0.629], [-7.553, 2.67, 0.629], [-6.294, 1.78, 0.629], [-7.553, 6.231, 0.629], [-2.518, 0.0, 1.888], [-3.777, 4.451, 1.888], [-2.518, 3.561, 1.888], [-3.777, 0.89, 1.888], [0.0, 0.0, 1.888], [-1.259, 4.451, 1.888], [0.0, 3.561, 1.888], [-1.259, 0.89, 1.888], [-5.036, 0.0, 1.888], [-6.294, 4.451, 1.888], [-5.036, 3.561, 1.888], [-6.294, 0.89, 1.888], [-1.259, 1.78, 3.147], [-2.518, 6.231, 3.147], [-1.259, 5.341, 3.147], [-2.518, 2.67, 3.147], [-6.294, 1.78, 3.147], [-7.553, 6.231, 3.147], [-6.294, 5.341, 3.147], [-7.553, 2.67, 3.147], [-3.777, 1.78, 3.147], [-5.036, 6.231, 3.147], [-3.777, 5.341, 3.147], [-5.036, 2.67, 3.147], [-1.255, 4.448, 4.398], [-2.518, 0.001, 4.395], [-1.254, 0.89, 4.399], [-3.776, 4.451, 4.403], [-2.518, 3.558, 4.4], [-7.544, 3.56, 4.403], [-3.781, 0.891, 4.408], [-7.548, -0.003, 4.41], [-6.289, 4.452, 4.413], [-5.037, -0.003, 4.411], [-6.292, 0.889, 4.424], [-5.034, 3.56, 4.416], [-1.252, 5.34, 5.647], [-1.254, 1.784, 5.65], [-2.514, 6.235, 5.642], [-2.518, 2.671, 5.652], [-3.776, 5.34, 5.661], [-7.545, 2.671, 5.66], [-3.78, 1.784, 5.668], [0.01, 6.23, 5.665], [-6.287, 5.344, 5.671], [-5.034, 6.233, 5.678], [-6.29, 1.785, 5.699], [-5.038, 2.673, 5.7], [-2.517, 0.017, 6.88], [-1.255, 4.441, 6.887], [-2.519, 3.557, 6.895], [-1.252, 0.893, 6.893], [-7.542, 3.551, 6.912], [-3.786, 0.902, 6.923], [-3.777, 4.449, 6.917], [-7.545, 0.01, 6.923], [-6.29, 4.451, 6.937], [-5.028, 0.004, 6.947], [-5.038, 3.564, 6.98], [-6.276, 0.89, 6.988], [-2.501, 6.25, 8.102], [-1.28, 5.34, 8.112], [-3.761, 5.361, 8.141], [-2.523, 2.667, 8.148], [-1.248, 1.768, 8.144], [-0.004, 6.225, 8.159], [-0.01, 2.653, 8.175], [-6.309, 5.355, 8.196], [-3.766, 1.784, 8.202], [-5.024, 6.232, 8.21], [-5.036, 2.672, 8.308], [-6.287, 1.783, 8.324], [-2.452, 7.118, 9.336], [-1.322, 4.451, 9.336], [-0.087, 3.573, 9.357], [-2.559, 3.548, 9.374], [-3.759, 4.531, 9.389], [-1.207, 0.89, 9.391], [-3.697, 0.872, 9.423], [-6.4, 4.494, 9.455], [-7.552, 7.047, 9.448], [-4.94, 7.082, 9.51], [-5.042, 3.735, 9.606], [-6.273, 0.744, 9.697], [-2.407, 6.255, 10.509], [-1.371, 5.301, 10.536], [-0.233, 2.837, 10.569], [-3.602, 5.466, 10.605], [-1.162, 1.829, 10.6], [-2.579, 2.541, 10.623], [-0.154, 6.078, 10.657], [-3.538, 1.554, 10.685], [-6.683, 5.15, 10.734], [-4.65, 6.355, 10.759], [-4.919, 3.448, 10.998], [-6.337, 1.07, 11.202], [-6.544, 3.437, 12.146], [-3.282, 3.872, 12.214], [-4.701, 0.656, 12.373], [-0.442, 0.553, 12.496], [-6.462, 5.808, 13.624], [-2.691, 6.09, 13.608], [-1.005, 3.064, 13.966], [-4.702, 3.063, 14.19], [-2.791, 1.518, 14.293], [-6.564, 1.597, 14.469], [-0.802, 6.294, 15.107], [-4.653, 6.295, 15.153], [-2.77, 4.33, 15.715], [-6.606, 4.262, 15.766], [-4.66, 1.547, 16.465], [-0.927, 1.557, 16.417], [-2.777, 6.729, 17.045], [-6.566, 6.744, 17.029], [-4.679, 4.09, 17.683], [-0.909, 4.093, 17.691], [-2.793, 2.643, 18.048], [-6.571, 2.62, 18.082], [-4.66, 7.118, 18.717], [-0.902, 7.119, 18.711], [-2.809, 5.171, 19.326], [-6.55, 5.189, 19.278], [-4.64, 2.416, 20.024], [-0.952, 2.428, 19.996]]}, "structure_relaxed_in_r2scan": {"lattice_angstrom": [[0.0, 7.121, 0.0], [-7.553, 0.0, 0.0], [0.653, 0.526, 34.616]], "species": ["Si", "Si", "Si", "Si", "Si", "Si", "Si", "Si", "Hf", "Hf", "Hf", "Hf", "N", "N", "N", "N", "N", "N", "N", "N", "N", "N", "N", "N", "C", "C", "C", "C", "C", "C", "C", "C", "C", "C", "C", "C", "C", "C", "C", "C", "C", "C", "C", "C", "C", "C", "C", "C", "C", "C", "C", "C", "C", "C", "C", "C", "C", "C", "C", "C", "C", "C", "C", "C", "C", "C", "C", "C", "C", "C", "C", "C", "C", "C", "C", "C", "C", "C", "C", "C", "C", "C", "C", "C", "C", "C", "C", "C", "C", "C", "C", "C", "C", "C", "C", "C", "C", "C", "C", "C", "C", "C", "C", "C", "C", "C", "C", "C", "C", "C", "C", "C", "C", "C", "C", "C", "C", "C", "C", "C", "C", "C", "C", "C", "C", "C", "C", "C", "C", "C", "C", "C", "C", "C", "C", "C", "C", "C", "C", "C", "C", "C", "C", "C", "C", "C", "C", "C", "C", "C", "C", "C", "C", "C", "C", "C", "C", "C", "C", "C", "C", "C", "C", "C", "C", "C", "C", "C", "C", "C", "C", "C", "C", "C", "C", "C", "C", "C", "C", "C", "C", "C", "C", "C", "C", "C", "C", "C", "C", "C", "C", "C", "C", "C", "C", "C", "C", "C", "C", "C", "C", "C", "C", "C", "N", "N", "N", "N", "N", "N", "N", "N", "N", "N", "N", "N", "Hf", "Hf", "Hf", "Hf", "Si", "Si", "Si", "Si", "Si", "Si", "Si", "Si", "Hf", "Hf", "Hf", "Hf", "Si", "Si", "Si", "Si", "Si", "Si", "Si", "Si", "Hf", "Hf", "Hf", "Hf"], "cartesian_positions_angstrom": [[-7.176, 7.021, -14.009], [-3.425, 6.982, -13.925], [-1.552, 4.573, -13.286], [-5.318, 4.594, -13.166], [-7.272, 3.026, -13.06], [-3.435, 3.04, -12.88], [-1.456, 0.262, -12.475], [-5.292, 0.189, -12.386], [-7.353, 5.506, -11.342], [-5.534, 2.555, -11.264], [-3.014, 5.558, -11.115], [-1.378, 2.628, -10.924], [-1.363, 4.585, -9.996], [-1.458, 0.912, -9.688], [-2.322, 7.002, -9.661], [-7.286, 2.712, -9.437], [-7.282, 6.352, -9.393], [-2.854, 2.75, -9.39], [-3.96, 5.24, -9.307], [-6.251, 5.436, -9.309], [-4.982, 6.172, -9.295], [-3.882, 1.839, -9.284], [-6.232, 1.807, -9.271], [-5.052, 2.661, -9.179], [-1.293, 4.323, -8.466], [-7.514, 3.545, -8.249], [-2.605, 3.533, -8.216], [-7.488, -0.013, -8.184], [-1.233, 0.822, -8.212], [-2.53, 0.039, -8.192], [-6.303, 4.484, -8.141], [-3.83, 4.458, -8.123], [-5.01, 7.109, -8.128], [-6.267, 0.895, -8.113], [-3.794, 0.916, -8.116], [-5.064, 3.569, -8.058], [-1.268, 5.333, -7.048], [-2.531, 6.2, -6.988], [-1.25, 1.803, -6.994], [-7.553, 2.676, -6.944], [-7.552, 6.218, -6.938], [-2.526, 2.671, -6.94], [-3.79, 5.335, -6.889], [-6.298, 5.342, -6.888], [-5.035, 6.238, -6.875], [-3.788, 1.79, -6.874], [-6.288, 1.784, -6.873], [-5.051, 2.68, -6.838], [-1.263, 4.444, -5.72], [-1.26, 0.888, -5.702], [-2.518, 7.117, -5.693], [-0.009, 3.561, -5.68], [-2.514, 3.558, -5.681], [-0.01, 7.115, -5.668], [-3.774, 4.447, -5.641], [-3.775, 0.891, -5.646], [-6.305, 4.447, -5.644], [-6.304, 0.889, -5.638], [-5.038, 7.126, -5.638], [-5.041, 3.568, -5.618], [-1.264, 5.342, -4.43], [-1.265, 1.781, -4.422], [-2.516, 6.231, -4.419], [-0.008, 2.669, -4.411], [-2.516, 2.676, -4.413], [-7.56, 6.226, -4.407], [-3.775, 5.344, -4.399], [-3.773, 1.782, -4.394], [-6.299, 5.34, -4.401], [-5.038, 6.233, -4.395], [-6.3, 1.783, -4.393], [-5.037, 2.671, -4.387], [0.0, 0.0, -3.147], [-1.259, 4.451, -3.147], [0.0, 3.561, -3.147], [-1.259, 0.89, -3.147], [-5.036, 0.0, -3.147], [-6.294, 4.451, -3.147], [-5.036, 3.561, -3.147], [-6.294, 0.89, -3.147], [-2.518, 0.0, -3.147], [-3.777, 4.451, -3.147], [-2.518, 3.561, -3.147], [-3.777, 0.89, -3.147], [-6.294, 1.78, -1.888], [0.0, 6.231, -1.888], [-6.294, 5.341, -1.888], [0.0, 2.67, -1.888], [-3.777, 1.78, -1.888], [-5.036, 6.231, -1.888], [-3.777, 5.341, -1.888], [-5.036, 2.67, -1.888], [-1.259, 1.78, -1.888], [-2.518, 6.231, -1.888], [-1.259, 5.341, -1.888], [-2.518, 2.67, -1.888], [-5.036, 3.561, -0.629], [-6.294, 0.89, -0.629], [-5.036, 0.0, -0.629], [-6.294, 4.451, -0.629], [-2.518, 3.561, -0.629], [-3.777, 0.89, -0.629], [-2.518, 0.0, -0.629], [-3.777, 4.451, -0.629], [0.0, 3.561, -0.629], [-1.259, 0.89, -0.629], [0.0, 0.0, -0.629], [-1.259, 4.451, -0.629], [-3.777, 5.341, 0.629], [-5.036, 2.67, 0.629], [-3.777, 1.78, 0.629], [-5.036, 6.231, 0.629], [-1.259, 5.341, 0.629], [-2.518, 2.67, 0.629], [-1.259, 1.78, 0.629], [-2.518, 6.231, 0.629], [-6.294, 5.341, 0.629], [-7.553, 2.67, 0.629], [-6.294, 1.78, 0.629], [-7.553, 6.231, 0.629], [-2.518, 0.0, 1.888], [-3.777, 4.451, 1.888], [-2.518, 3.561, 1.888], [-3.777, 0.89, 1.888], [0.0, 0.0, 1.888], [-1.259, 4.451, 1.888], [0.0, 3.561, 1.888], [-1.259, 0.89, 1.888], [-5.036, 0.0, 1.888], [-6.294, 4.451, 1.888], [-5.036, 3.561, 1.888], [-6.294, 0.89, 1.888], [-1.259, 1.78, 3.147], [-2.518, 6.231, 3.147], [-1.259, 5.341, 3.147], [-2.518, 2.67, 3.147], [-6.294, 1.78, 3.147], [-7.553, 6.231, 3.147], [-6.294, 5.341, 3.147], [-7.553, 2.67, 3.147], [-3.777, 1.78, 3.147], [-5.036, 6.231, 3.147], [-3.777, 5.341, 3.147], [-5.036, 2.67, 3.147], [-1.261, 4.45, 4.398], [-2.519, 0.003, 4.396], [-1.256, 0.893, 4.403], [-3.78, 4.454, 4.406], [-2.524, 3.56, 4.402], [-7.55, 3.561, 4.402], [-3.784, 0.89, 4.405], [-7.549, 0.002, 4.408], [-6.294, 4.453, 4.411], [-5.041, -0.0, 4.412], [-6.293, 0.894, 4.423], [-5.038, 3.564, 4.415], [-1.258, 5.338, 5.648], [-1.258, 1.786, 5.653], [-2.522, 6.236, 5.644], [-2.524, 2.669, 5.653], [-3.783, 5.34, 5.665], [-7.547, 2.669, 5.658], [-3.786, 1.782, 5.666], [0.002, 6.235, 5.667], [-6.295, 5.343, 5.673], [-5.041, 6.232, 5.676], [-6.292, 1.784, 5.7], [-5.039, 2.672, 5.691], [-2.524, 0.012, 6.883], [-1.254, 4.435, 6.885], [-2.52, 3.555, 6.9], [-1.259, 0.887, 6.892], [-7.545, 3.542, 6.914], [-3.792, 0.899, 6.922], [-3.785, 4.439, 6.917], [-7.549, 0.009, 6.93], [-6.301, 4.448, 6.938], [-5.038, -0.0, 6.952], [-5.051, 3.559, 6.977], [-6.284, 0.89, 6.989], [-2.499, 6.234, 8.092], [-1.279, 5.332, 8.105], [-3.769, 5.357, 8.14], [-2.53, 2.659, 8.146], [-1.252, 1.763, 8.142], [-0.009, 6.224, 8.166], [-0.014, 2.648, 8.176], [-6.318, 5.346, 8.2], [-3.775, 1.779, 8.2], [-5.036, 6.22, 8.21], [-5.039, 2.67, 8.31], [-6.291, 1.778, 8.328], [-2.46, 7.098, 9.327], [-1.328, 4.446, 9.328], [-0.099, 3.563, 9.362], [-2.569, 3.537, 9.376], [-3.769, 4.525, 9.396], [-1.217, 0.88, 9.388], [-3.701, 0.858, 9.411], [-6.418, 4.486, 9.472], [-7.557, 7.041, 9.466], [-4.942, 7.073, 9.514], [-5.052, 3.736, 9.624], [-6.274, 0.734, 9.725], [-2.413, 6.228, 10.492], [-1.379, 5.301, 10.526], [-0.258, 2.828, 10.566], [-3.595, 5.451, 10.605], [-1.202, 1.82, 10.586], [-2.568, 2.524, 10.6], [-0.177, 6.078, 10.668], [-3.544, 1.534, 10.661], [-6.703, 5.147, 10.746], [-4.644, 6.352, 10.76], [-4.912, 3.449, 11.026], [-6.333, 1.065, 11.196], [-6.552, 3.411, 12.133], [-3.246, 3.842, 12.248], [-4.692, 0.628, 12.393], [-0.471, 0.543, 12.526], [-6.429, 5.805, 13.616], [-2.681, 6.048, 13.639], [-0.979, 3.095, 14.027], [-4.688, 3.08, 14.235], [-2.77, 1.514, 14.338], [-6.552, 1.605, 14.476], [-0.8, 6.258, 15.141], [-4.631, 6.266, 15.186], [-2.777, 4.321, 15.764], [-6.568, 4.275, 15.801], [-4.658, 1.533, 16.474], [-0.907, 1.545, 16.416], [-2.769, 6.718, 17.061], [-6.564, 6.714, 17.062], [-4.672, 4.089, 17.735], [-0.894, 4.088, 17.723], [-2.783, 2.599, 18.062], [-6.566, 2.587, 18.078], [-4.65, 7.09, 18.737], [-0.891, 7.098, 18.73], [-2.792, 5.148, 19.352], [-6.549, 5.16, 19.328], [-4.647, 2.378, 20.036], [-0.937, 2.389, 19.992]]}}], "notes_on_the_results": {"notes": ["the search could add or remove atoms at the chemical potentials given, as if from a reservoir, and the interface energy includes what that gained; had the two crystals been their only source, with pure elements left over, the same cells would give 4.94 J/m², or less if those elements reacted in turn"]}, "run_times": ["structure search with the learned potential PET-MAD, 7 runs (208 to 267 atoms): 1,541 to 2,159 s each on 16 vCPUs (AMD EPYC).", "r²SCAN relaxation in our DFT code, 4 runs (208 to 244 atoms): 280 to 615 s each on 16 vCPUs (AMD EPYC, Intel Xeon).", "r²SCAN single point in our DFT code, 4 runs (208 to 244 atoms): 308 to 1,186 s each on 16 vCPUs (AMD EPYC, Intel Xeon)."]}